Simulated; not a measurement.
{"formula": "LaTh4Se5", "space_group": "C2/m", "property": "plasma frequency and Fermi velocity", "method": {"name": "r²SCAN+rVV10", "program": "The DFT code and BoltzTraP2 26.3.1", "known_error": "In our tests on 28 metals, its plasma frequencies missed the measured ones by 13% in the median and were mostly too high, most of all in the magnets Fe and FeSn, at 1.7 and 2.6 times the measured."}, "caution": "Some of these results are doubtful; see the notes after them.", "values": {"plasma_frequency_eV": null, "rms_fermi_velocity_1e5_m_per_s": null, "resistivity_times_mean_free_path_1e-16_ohm_m2": null}, "structure": {"cell": {"a": 14.01, "b": 4.179, "c": 10.369, "beta": 119.87}, "sites": [["La", "2a", 0, 0, 0], ["Th", "4i", 0.2002, 0, 0.795], ["Th", "4i", 0.4021, 0, 0.6], ["Se", "2c", 0, 0, 0.5], ["Se", "4i", 0.1997, 0, 0.3039], ["Se", "4i", 0.3962, 0, 0.0999]], "relaxed_in": "r²SCAN+rVV10", "starting_structure": "a calculated one from the Alexandria database"}, "ground_state": {"method": "r²SCAN+rVV10", "program": "dft", "energy_above_hull_meV_per_atom": 10, "magnetic_order": "none"}, "notes_on_the_results": {"notes": ["The sums over the Fermi surface are at 300 K, without spin–orbit coupling. The plasma frequency is Drude's, unscreened. All electrons are taken to have one mean free path λ, which isn't calculated. Correlations that make electrons heavier are left out. The figures below failed a check, so they are only a guide, and aren't given as values.", "The plasma frequency is 4.87 eV at 6° from c, 4.83 along b and 4.72 at 6° from the normal to the bc plane, with a root mean square of 4.81. The root-mean-square velocity is 5.91 × 10⁵ m/s. On their own k-mesh, these sums have 0.67 states per eV and atom at the Fermi level.", "The resistivity times λ is 12.8 × 10⁻¹⁶ Ω m² at 12° from c, 13.4 along b and 13.7 at 12° from the normal to the bc plane, with a harmonic mean of 13.3.", "These figures fail our check of the slopes at some points, where the interpolated ones are about 6% too shallow."]}, "run_times": {"this_property": ["r²SCAN+rVV10 single point with band energies, 20 runs (10 atoms, 200 k-points): from 17 s (bands at 85 k-points) to 2.0 min (bands at 1,760 k-points) on 16 vCPUs (Intel Xeon), summing to 24 min.", "BoltzTraP2, band interpolation and Boltzmann transport, 4 runs (10 atoms, 7 bands): from 3 s (85 irreducible k-points) to 13 s (1,667 irreducible k-points) on 4 vCPUs (AMD EPYC), summing to 25 s.", "BoltzTraP2, band interpolation and Boltzmann transport, 2 runs (10 atoms, 7 bands): 54 s (4,912 irreducible k-points) and 11 min (14,080 irreducible k-points) on 32 vCPUs (Intel Xeon).", "Together these used 13 vCPU-hours."]}}